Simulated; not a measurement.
{"formula": "ScPtP", "space_group": "Pnma", "property": "phonon spectrum", "method": {"name": "harmonic phonons by finite displacements in r²SCAN", "program": "The DFT code for the forces and phonopy 4.13 for the interpolation, with our own scripts for the force constants and sums", "known_error": "In our tests on crystals that r²SCAN makes metals without moments, the entropy at 298 K was typically 2% from the measured one and at worst 13% too low (13 crystals), the highest optical frequency at Γ, without any longitudinal shift, typically 4% and at worst 14% (14), and the zone's boundary wasn't tested."}, "notes": ["The force constants are from frozen waves at 10 distinct wavevectors, on a superlattice that is at least 13 Å across.", "The electrons are smeared by 0.15 eV, which weakens any anomaly that comes from the Fermi surface.", "The sums over the modes are given whether or not the crystal survives to each temperature, and leave out anharmonicity, thermal expansion and the electrons' part.", "The k-points can move a metal's low modes far: in our tests a denser mesh raised one by half in one metal, and made a large imaginary one real in another.", "An instability that the Fermi surface causes between the calculated wavevectors could be missed, as could a weak one to a uniform strain.", "The Debye temperature is that of a Debye spectrum with the same mean frequency, and can lie far from the usual one, which rests on the sound waves.", "The dispersion's lines are in the reciprocal axes of the conventional cell, and run from Γ up to the wave that doubles the primitive cell. A point with * is interpolated, which is least sure for the lowest branches, and can make a real mode imaginary.", "Wavevectors q are in the reciprocal axes of the conventional cell.", "The values leave out spin–orbit coupling."], "caution": "Some of these results are doubtful; see the notes after them.", "values": {"has_imaginary_modes": false, "highest_frequency_cm-1": 383, "optical_frequencies_at_gamma_cm-1": [54, 61, 67, 72, 74, 81, 86, 93, 93, 126, 134, 174, 175, 178, 184, 208, 217, 219, 224, 244, 266, 282, 287, 306, 307, 308, 312, 315, 333, 344, 345, 356, 383], "frequencies_at_zone_boundary_cm-1": {"q = (0, 0, 1/2)": [45, 45, 51, 51, 70, 70, 76, 76, 88, 88, 93, 93, 147, 147, 150, 150, 198, 198, 202, 202, 226, 226, 257, 257, 293, 293, 299, 299, 307, 307, 335, 335, 339, 339, 364, 364], "q = (1/2, 0, 0)": [52, 52, 59, 59, 60, 60, 61, 61, 79, 79, 99, 99, 163, 163, 174, 174, 190, 190, 201, 201, 220, 220, 240, 240, 287, 287, 308, 308, 311, 311, 330, 330, 338, 338, 372, 372], "q = (1/2, 0, 1/2)": [53, 53, 55, 55, 61, 61, 62, 62, 91, 91, 99, 99, 169, 169, 171, 171, 183, 183, 200, 200, 230, 230, 241, 241, 288, 288, 309, 309, 318, 318, 326, 326, 348, 348, 352, 352], "q = (1/2, 1/2, 0)": [58, 58, 58, 58, 82, 82, 82, 82, 103, 103, 103, 103, 181, 181, 181, 181, 208, 208, 208, 208, 225, 225, 225, 225, 293, 293, 293, 293, 344, 344, 344, 344, 365, 365, 365, 365], "q = (1/2, 1/2, 1/2)": [59, 59, 59, 59, 82, 82, 82, 82, 105, 105, 105, 105, 182, 182, 182, 182, 208, 208, 208, 208, 225, 225, 225, 225, 292, 292, 292, 292, 340, 340, 340, 340, 369, 369, 369, 369], "q = (0, 1/2, 1/2)": [60, 60, 71, 71, 81, 81, 85, 85, 98, 98, 109, 109, 171, 171, 198, 198, 201, 201, 216, 216, 219, 219, 227, 227, 282, 282, 307, 307, 338, 338, 342, 342, 362, 362, 373, 373], "q = (0, 1/2, 0)": [63, 63, 68, 68, 77, 77, 87, 87, 102, 102, 104, 104, 171, 171, 190, 190, 210, 210, 214, 214, 224, 224, 225, 225, 277, 277, 309, 309, 342, 342, 348, 348, 358, 358, 370, 370]}, "dispersion_cm-1": {"(ζ, 0, 0)": {"ζ = 0": [0, 0, 0, 54, 61, 67, 72, 74, 81, 85, 93, 93, 126, 134, 174, 175, 178, 184, 208, 217, 219, 224, 244, 266, 282, 287, 306, 307, 308, 312, 315, 333, 344, 345, 356, 383], "ζ = 1/4*": [31, 36, 43, 55, 59, 65, 67, 68, 79, 86, 95, 96, 138, 154, 177, 178, 179, 180, 202, 219, 221, 224, 232, 258, 283, 294, 301, 306, 312, 313, 319, 335, 341, 342, 362, 380], "ζ = 1/2": [52, 52, 59, 59, 60, 60, 61, 61, 79, 79, 99, 99, 163, 163, 174, 174, 190, 190, 201, 201, 220, 220, 240, 240, 287, 287, 308, 308, 311, 311, 330, 330, 338, 338, 372, 372]}, "(0, ζ, 0)": {"ζ = 0": [0, 0, 0, 54, 61, 67, 72, 74, 81, 85, 93, 93, 126, 134, 174, 175, 178, 184, 208, 217, 219, 224, 244, 266, 282, 287, 306, 307, 308, 312, 315, 333, 344, 345, 356, 383], "ζ = 1/4*": [51, 54, 59, 72, 76, 78, 83, 84, 86, 89, 90, 93, 161, 176, 183, 185, 188, 198, 202, 212, 223, 228, 233, 242, 277, 289, 296, 307, 332, 337, 346, 347, 349, 351, 357, 369], "ζ = 1/2": [63, 63, 68, 68, 77, 77, 87, 87, 102, 102, 104, 104, 171, 171, 190, 190, 210, 210, 214, 214, 224, 224, 225, 225, 277, 277, 309, 309, 342, 342, 348, 348, 358, 358, 370, 370]}, "(0, 0, ζ)": {"ζ = 0": [0, 0, 0, 54, 61, 67, 72, 74, 81, 85, 93, 93, 126, 134, 174, 175, 178, 184, 208, 217, 219, 224, 244, 266, 282, 287, 306, 307, 308, 312, 315, 333, 344, 345, 356, 383], "ζ = 1/4*": [29, 31, 52, 58, 61, 68, 72, 75, 79, 87, 92, 95, 133, 137, 164, 167, 187, 189, 205, 213, 223, 225, 248, 264, 287, 290, 300, 305, 308, 310, 323, 334, 343, 350, 350, 377], "ζ = 1/2": [45, 45, 51, 51, 70, 70, 76, 76, 88, 88, 93, 93, 147, 147, 150, 150, 198, 198, 202, 202, 226, 226, 257, 257, 293, 293, 299, 299, 307, 307, 335, 335, 339, 339, 364, 364]}}, "density_of_states": {"bin_width_cm-1": 20, "percent_of_modes": [0, 1, 7, 11, 12, 3, 0, 2, 7, 7, 8, 8, 2, 1, 6, 5, 6, 9, 5, 0]}, "mean_frequency_cm-1": 202, "mean_frequency_by_element_cm-1": {"Sc": 224, "Pt": 85, "P": 298}, "debye_temperature_of_the_mean_frequency_K": 388, "widest_gap_cm-1": 17, "branch_groups": [{"branches": 12, "range_cm-1": [0, 109], "kinetic_energy_percent": {"Pt": 94}}, {"branches": 12, "range_cm-1": [126, 266], "kinetic_energy_percent": {"Sc": 77, "P": 20}}, {"branches": 12, "range_cm-1": [273, 383], "kinetic_energy_percent": {"P": 77, "Sc": 21}}], "zero_point_energy_meV_per_atom": 37.6, "vibrational_free_energy_meV_per_atom": {"50 K": 37, "100 K": 33, "200 K": 16, "298 K": -12, "600 K": -138, "1000 K": -364}, "vibrational_entropy_J_per_K_mol_atoms": {"50 K": 3.8, "100 K": 10.6, "200 K": 22.6, "298 K": 31.2, "600 K": 47.8, "1000 K": 60.3}, "isochoric_heat_capacity_J_per_K_mol_atoms": {"50 K": 6.7, "100 K": 13.5, "200 K": 20.4, "298 K": 22.7, "600 K": 24.3, "1000 K": 24.7}, "isochoric_specific_heat_at_298_K_J_per_g_K": 0.251, "mean_on_site_force_constant_N_per_m": {"Sc": 141, "Pt": 106, "P": 172}, "rms_displacement_along_one_axis_at_298_K_Å": {"Sc": 0.071, "Pt": 0.086, "P": 0.073}, "rms_displacement_along_one_axis_at_0_K_Å": {"Sc": 0.043, "Pt": 0.034, "P": 0.046}, "rms_displacement_by_axis_at_298_K_Å": {"Sc": {"a": 0.073, "b": 0.075, "c": 0.066}, "Pt": {"a": 0.097, "b": 0.084, "c": 0.077}, "P": {"a": 0.081, "b": 0.068, "c": 0.069}}}, "structure": {"cell": {"a": 6.677, "b": 3.829, "c": 7.411}, "sites": [["Sc", "4c", 0.0319, 0.25, 0.1818], ["Pt", "4c", 0.1557, 0.25, 0.5595], ["P", "4c", 0.2424, 0.25, 0.8742]], "relaxed_in": "r²SCAN", "starting_structure": "a calculated one from the Materials Project"}, "ground_state": {"method": "r²SCAN", "program": "dft", "energy_above_hull_meV_per_atom": 0, "magnetic_order": "none"}, "notes_on_the_results": {"notes": ["The zone's boundary is listed only where a wave doubles the cell. The softest mode there has 92% of its kinetic energy on Pt, and moves the atoms mostly along b. Pt moves furthest.", "It's calculated as a metal, without LO–TO splitting, so if the real crystal has a gap, the top of each band of modes may be too low."]}, "run_times": {"this_property": ["r²SCAN single point, 69 runs: from 14 s (12 atoms, 512 k-points) to 3.4 min (48 atoms, 128 k-points) on 16 vCPUs (AMD EPYC), summing to 1.7 h.", "phonopy, phonon spectrum and thermal properties from given force constants (12 atoms): 2 s on 4 vCPUs (AMD EPYC).", "phonopy, phonon density of states from given force constants (12 atoms): 2 s on 4 vCPUs (AMD EPYC).", "phonopy, phonon dispersion from given force constants (12 atoms): 2 s on 4 vCPUs (AMD EPYC).", "Together these used 28 vCPU-hours."]}}